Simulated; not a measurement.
{"formula": "MgGeO3", "space_group": "P2_1/m", "property": "band gap", "method": {"name": "HSE06, without phonons or spin–orbit coupling, but for the values that name the coupling", "program": "dft"}, "notes": ["HSE06's band edges were sought on its k-mesh, at points where the ground state's bands lie at or near their edges, and where its own levels pointed to a narrower gap. So a place that symmetry doesn't fix is usually taken from those bands, and is only rough.", "Coordinates of k are in the reciprocal axes of the conventional cell."], "caution": "The crystal's structure or ground state is in some doubt; see the notes after the results.", "values": {"band_gap_eV": 5.09, "gap_type": "indirect", "valence_top_at": "near k = (0, 0.38, 0.5)", "conduction_bottom_at": "Γ", "least_direct_gap_eV": 5.22, "least_direct_gap_at": "Γ", "band_gap_with_spin_orbit_eV": 5.09}, "measured": ["Measured on MgGeO3 (Pbca): optical gap 5.68 eV (polycrystal, 295 K, diffuse reflectance)."], "structure": {"cell": {"a": 5.544, "b": 2.977, "c": 7.28, "beta": 99.1}, "sites": [["Mg", "2e", 0.1882, 0.25, 0.1385], ["Ge", "2e", 0.2827, 0.25, 0.6997], ["O", "2e", 0.0713, 0.25, 0.8556], ["O", "2e", 0.5788, 0.25, 0.8145], ["O", "2e", 0.7678, 0.25, 0.4361]], "relaxed_in": "r²SCAN+rVV10", "starting_structure": "a calculated one from the Alexandria database"}, "ground_state": {"method": "r²SCAN+rVV10", "program": "dft", "energy_above_hull_meV_per_atom": 68, "band_gap_eV": 3.86, "magnetic_order": "none"}, "notes_on_the_results": {"notes": ["Spin–orbit coupling doesn't change the gap in r²SCAN on this structure, and so is taken not to change HSE06's.", "The remaining notes are on the crystal's structure and ground state.", "Another structure of this formula, a measured one (COD 9003753) in space group R-3, lies 68 meV per atom below the crystal."], "on_the_method": {"known_error": "In our tests on crystals other than halides to which it gave 4 to 6 eV, HSE06 missed 14 measured band gaps by 0.4 eV on average, nearly always too narrow, and 28 edges of absorption by as much, either way."}}, "run_times": {"this_property": ["HSE06 single point with band energies (10 atoms, 48 k-points, bands at 6 k-points): 16 s on 16 vCPUs (AMD EPYC).", "r²SCAN single point, 2 runs (10 atoms): 8 s (84 k-points) and 14 s (320 k-points) on 4 vCPUs (AMD EPYC).", "r²SCAN single point with band energies, 2 runs (10 atoms, 84 k-points): 8 s (bands at 13 k-points) and 16 s (bands at 153 k-points) on 4 vCPUs (AMD EPYC).", "r²SCAN+SOC single point with band energies (10 atoms, 84 k-points, with a search for the band edges over many further k-points): 8 s on 16 vCPUs (AMD EPYC).", "Together these used 9.5 vCPU-minutes.", "Of these, the runs added for a study of the band edges with spin–orbit coupling (methods run: r²SCAN, r²SCAN+SOC) used 5.2 vCPU-minutes.", "A calculation may also rest on runs that weren't added for it."]}}